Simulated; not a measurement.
{"formula": "YVO3", "space_group": "C2/c", "property": "band gap", "method": {"name": "HSE06, without phonons or spin–orbit coupling", "program": "dft", "known_error": "In our tests on seven magnetic oxides of Ti or V, HSE06's gap was 0.9 to 2.2 eV wider than the measured one."}, "notes": ["Whether the gap is direct is judged in the zone of the magnetic cell, which is twice as large as the crystal's primitive cell and folds its bands.", "Excitations within a partly filled d shell can absorb light far below this gap.", "The remaining notes are on the crystal's structure and ground state.", "r²SCAN+U can choose the wrong magnetic order, or give one to a crystal that really has none."], "caution": "The crystal's structure or ground state is in some doubt; see the notes after the results.", "structure": {"cell": {"a": 9.627, "b": 5.501, "c": 9.219, "beta": 110.49}, "sites": [["Y", "8f", 0.1418, 0.1905, 0.6338], ["V", "4c", 0.25, 0.25, 0], ["V", "4e", 0, 0.2814, 0.25], ["O", "8f", 0.0667, 0.2266, 0.0702], ["O", "8f", 0.1484, 0.4596, 0.8252], ["O", "8f", 0.1706, 0.0411, 0.3653]], "relaxed_in": "r²SCAN+U (U = 1 eV on V)", "starting_structure": "a calculated one from the Alexandria database"}, "values": {"band_gap_eV": 2.84, "gap_type": "direct", "least_direct_gap_eV": 2.84, "sizes_of_the_largest_moments_within_atomic_spheres_μB": {"V": 1.49}}, "measured": ["Measured on YVO3 (orthorhombic perovskite, G-type spin and C-type orbital order, Pnma): band gap 1.5 eV (single crystal, 10 K, reflectivity with Kramers-Kronig analysis).", "Measured on YVO3 (Pnma): optical gap 1.6 eV (at a low temperature, by spectroscopic ellipsometry, on a single crystal).", "Measured on YVO3 (low-temperature perovskite phase (below 75 K), Pnma): ordered moment 1.72 μB (single crystal, for V, neutron diffraction magnetic refinement).", "Measured on YVO3 (phase not stated): ordered moment 1 μB (for V, C-type phase between 77 and 116 K, noncollinear, neutron scattering)."], "ground_state": {"method": "r²SCAN+U", "program": "dft", "energy_above_hull_meV_per_atom": 50, "band_gap_eV": 1.28, "magnetic_order": "antiferromagnetic"}, "notes_on_the_results": {"notes": ["The remaining notes are on the crystal's structure and ground state.", "The crystal lies 50 meV per atom above another structure of this formula, a measured one (COD 1531189) in space group Pnma.", "In its magnetic order, a distortion strains the crystal by up to 0.2%, which is averaged out in the structure that is given."]}, "run_times": {"this_property": ["HSE06 single point with band energies (40 atoms, 16 k-points, bands at 1 k-point, spin-polarised): 87 s on 32 vCPUs (AMD EPYC)."]}}